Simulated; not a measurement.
{"material": "amorphous SiO₂/largely crystalline HfO₂ with an oxide layer of 75% Dy and 25% Al", "family": "dipole layers between amorphous silica and largely crystalline hafnia", "design": {"dopant": "Dy", "codopant": "Al", "share": 25}, "added_cations_1e14_per_cm2": {"Al": 1.81, "Dy": 5.44}, "method": "Learned potentials made this structure. NEP89 quenched the two films, and PET-MAD relaxed them, and then, with every mass set to 25 u, melted the middle of the stack at 5000 K, held it at 3200 K for 4.5 ps, cooled it to 1400 K in 9 ps and then to 100 K, and relaxed it. r²SCAN in our DFT code at 500 eV (PAW, Γ point, dipole correction) then relaxed it for up to 12 steps, towards 0.12 eV/Å. Atoms tagged 0 stayed where the potentials put them, and those tagged 2 moved as one body. The undoped stacks' and crystalline oxides' values were calculated beforehand in our DFT code, with the same PAW files. A threshold shift is the vacuum step of a blank, which is the same stack with a layer of HfO₂, less this stack's. The learned potential is poor for open 4f shells, so it melted Y in place of Dy, and only the DFT relaxation tells the two apart. There Dy is trivalent, with its 4f electrons held in the core, so their levels are left out of the gap.", "check_against_measurements": "This method missed its check: for six elements, differences between mean shifts were 0.32 V off, where 0.25 was allowed and predicting no change gives 0.44. That supports a large change's direction, and not its size. The other quantities are unchecked. Measured with Al alone, in other stacks: +40 mV for each 10¹⁴/cm² (Suarez-Segovia et al., IEEE Electron Device Letters), and +0.12 V for 0.56 nm of its oxide (Zheng et al., IEEE Transactions on Electron Devices, 2022). Measured with Dy alone, in other stacks: about −0.25 V from a 1 nm cap, of which an unknown share reached the interface (Van Elshocht et al., Journal of Vacuum Science and Technology B 27, 209, 2009).", "limits": "There is no silicon channel, gate metal or fixed charge, and the layer was put at the interface by hand. The potentials have no explicit long-range electrostatics. PET-MAD's energies favour large dipoles more than r²SCAN's do, so it probably exaggerates differences between layers. The slab's free faces can set its gap. The melt's height is fixed by an assumed volume for each oxide, which the added thickness mostly repeats.", "note": "This is one small glass. Its step scatters from glass to glass by 0.6 to 1.2 V, depending on the layer, so only the mean of many is a prediction. A state's shares are as our DFT code divides it among the atoms, and another division would give other shares.", "caution": "Some of these results are doubtful; see the notes after them.", "zero_of_the_shifts": "The blank only adds HfO₂ to HfO₂, which should shift nothing, yet its vacuum step lies 0.26 ± 0.05 V from that of the stack with no layer, for an unknown cause. So the zero of these shifts is unsure by about that much, and those from the blank were mostly more negative than the measured ones.", "threshold_shift_of_all_cells_V": {"mean": -0.287, "standard_error": 0.082, "cells": 128, "mean_from_the_stack_with_no_layer": -0.023}, "r2SCAN": {"vacuum_step_hafnia_less_silica_eV": -0.927, "slab_gap_eV": 4.251, "highest_filled_state_shares": {"O": 0.96, "Si": 0.0, "Hf": 0.03, "Dy": 0.01, "Al": 0.0}, "lowest_empty_state_shares": {"O": 0.55, "Si": 0.04, "Hf": 0.17, "Dy": 0.24, "Al": 0.0}, "threshold_shift_V": -0.717, "largest_force_left_eV_per_angstrom": 0.08, "dopants": {"Al": {"effective_coordination_number": 3.97, "oxygen_bond_angstrom": 1.773, "share_of_its_oxygens_on_Si": 0.25, "share_of_its_oxygens_on_Hf": 0.5}, "Dy": {"effective_coordination_number": 5.14, "oxygen_bond_angstrom": 2.258, "share_of_its_oxygens_on_Si": 0.42, "share_of_its_oxygens_on_Hf": 0.62}}, "Si_O_Si_bridges": 42, "oxygens_on_one_Si": 12, "O_O_bonds": 0}, "structure_from_the_learned_potentials": {"cell_angstrom": [10.5, 10.5, 29.0], "elements": "O Si Si O O Si Si O O Si O O Si O O O O O Si O O O O O O O O O Si O O Si O O O Si Si O O O Si O O O Si O O Si O O Si Si Si O Si O O O O Si O O Si Si Si O Si Si O O O O O O Hf O Hf Hf O O O O Hf Hf O Hf O O O O O O Hf Hf O O Hf Hf O O Hf O O Hf Hf O O O O Hf Hf O O Hf O O Hf O O O O O Hf O O Hf O Hf O Hf O O O O Hf O O O Hf O O O O Hf O Dy Dy Dy O O Al Dy Dy O Al O O O O O O Dy O O", "tags": "01110100000101101000111101010101000000001111011110100011100101011101100111221122212122111222121122112212222111121121112212121211122222121122112111111111111111111111", "positions_angstrom": [[0.079, 10.281, 7.791], [7.687, 3.146, 11.755], [6.943, 5.717, 10.715], [1.28, 3.98, 10.024], [1.404, 2.57, 7.588], [6.567, 3.246, 9.189], [5.028, 10.358, 7.156], [2.867, 2.865, 5.477], [10.083, 4.404, 7.811], [9.795, 4.608, 6.2], [2.537, 8.238, 8.56], [7.768, 2.713, 10.159], [1.362, 2.436, 5.966], [8.65, 8.102, 11.948], [5.039, 0.486, 11.34], [9.0, 10.304, 5.632], [7.819, 6.818, 9.919], [5.268, 10.115, 8.735], [1.043, 3.939, 8.387], [8.203, 4.44, 5.848], [8.781, 9.121, 9.331], [5.808, 6.452, 11.559], [1.597, 0.89, 11.569], [0.801, 9.116, 10.301], [4.459, 1.349, 6.852], [9.611, 8.683, 17.431], [0.972, 0.906, 5.576], [4.168, 8.622, 11.035], [0.024, 10.211, 6.154], [1.689, 2.775, 13.62], [4.045, 9.175, 6.623], [4.95, 2.129, 11.22], [6.815, 3.069, 7.632], [0.403, 8.743, 5.633], [2.076, 5.134, 7.993], [9.358, 0.05, 8.844], [3.682, 5.298, 8.214], [0.218, 3.483, 5.439], [10.279, 6.094, 5.75], [7.656, 1.917, 5.513], [2.131, 5.3, 10.552], [7.577, 9.971, 13.594], [7.824, 4.779, 11.718], [3.525, 2.621, 11.778], [0.621, 7.326, 6.373], [3.633, 5.42, 9.844], [6.103, 2.778, 12.154], [5.182, 9.658, 10.322], [6.65, 9.146, 10.714], [2.228, 7.192, 6.162], [8.911, 9.127, 13.195], [4.264, 2.882, 6.324], [7.805, 0.562, 6.378], [8.265, 0.832, 7.923], [0.369, 10.443, 11.175], [5.218, 2.456, 9.666], [6.327, 4.81, 9.515], [6.435, 10.212, 6.373], [4.238, 3.925, 7.581], [2.455, 7.762, 15.021], [4.31, 6.599, 7.461], [1.237, 6.616, 10.25], [3.308, 7.849, 7.171], [2.461, 1.705, 12.675], [1.117, 7.897, 9.257], [9.918, 0.804, 10.147], [7.058, 3.302, 6.061], [7.997, 8.311, 10.478], [2.62, 5.474, 12.097], [5.545, 3.432, 5.444], [0.199, 7.421, 7.957], [10.086, 10.09, 12.544], [9.587, 7.251, 19.818], [4.562, 5.493, 17.826], [4.259, 3.768, 22.035], [0.377, 3.77, 23.51], [5.721, 8.943, 19.241], [3.209, 7.141, 18.198], [5.675, 5.523, 21.552], [3.145, 5.518, 21.747], [2.819, 0.266, 23.558], [4.555, 3.826, 15.811], [6.923, 2.017, 23.136], [3.23, 3.69, 17.612], [8.396, 5.518, 21.747], [6.924, 9.016, 23.136], [3.492, 8.331, 13.82], [1.356, 0.003, 18.702], [1.474, 8.848, 15.711], [8.068, 7.266, 23.559], [5.628, 3.771, 23.507], [5.672, 2.021, 21.55], [3.207, 0.557, 18.219], [1.674, 9.015, 23.137], [4.654, 5.95, 13.946], [10.101, 3.834, 19.843], [1.674, 5.516, 23.138], [4.26, 7.268, 22.036], [6.978, 7.348, 19.656], [9.592, 3.74, 15.497], [1.674, 2.017, 23.135], [0.378, 0.27, 23.509], [4.872, 3.748, 19.882], [9.511, 3.768, 22.035], [9.51, 7.269, 22.036], [0.377, 7.272, 23.512], [0.423, 2.021, 21.552], [4.914, 2.002, 17.784], [9.695, 0.297, 19.954], [8.102, 7.132, 17.894], [5.783, 5.539, 19.479], [3.146, 9.017, 21.747], [6.836, 0.01, 19.066], [0.416, 5.656, 19.371], [8.069, 0.266, 23.558], [7.225, 2.891, 16.257], [8.612, 3.678, 17.497], [3.916, 9.118, 18.09], [2.818, 7.264, 23.56], [3.145, 2.019, 21.746], [6.275, 7.908, 17.361], [8.396, 9.018, 21.747], [4.085, 6.932, 12.3], [2.82, 3.767, 23.561], [2.216, 5.231, 18.654], [9.509, 0.268, 22.034], [9.835, 5.613, 17.62], [6.068, 1.829, 19.492], [1.903, 4.153, 16.206], [4.259, 0.268, 22.034], [5.627, 0.272, 23.508], [0.425, 5.522, 21.553], [8.396, 2.019, 21.746], [5.627, 7.271, 23.511], [0.034, 9.066, 19.282], [0.424, 9.021, 21.551], [2.336, 2.416, 19.024], [1.474, 7.625, 19.029], [6.924, 5.516, 23.137], [5.674, 9.021, 21.552], [4.405, 7.157, 19.862], [3.298, 0.718, 13.596], [8.07, 3.766, 23.56], [0.416, 1.908, 19.41], [4.402, 0.363, 19.926], [5.055, 10.155, 13.652], [8.09, 1.482, 14.643], [5.677, 6.104, 15.943], [1.581, 6.456, 14.537], [8.61, 2.454, 12.816], [10.26, 9.29, 15.806], [2.934, 4.553, 14.309], [0.802, 2.21, 15.683], [9.522, 8.318, 14.483], [5.538, 2.385, 16.136], [7.667, 2.768, 19.005], [10.146, 2.322, 17.655], [7.288, 5.228, 18.194], [3.48, 7.162, 16.17], [7.91, 6.374, 15.922], [9.888, 0.463, 15.445], [9.957, 5.827, 15.342], [5.825, 1.079, 15.015], [2.722, 1.632, 16.606]]}, "structure_after_r2SCAN": {"cell_angstrom": [10.5, 10.5, 29.0], "elements": "O Si Si O O Si Si O O Si O O Si O O O O O Si O O O O O O O O O Si O O Si O O O Si Si O O O Si O O O Si O O Si O O Si Si Si O Si O O O O Si O O Si Si Si O Si Si O O O O O O Hf O Hf Hf O O O O Hf Hf O Hf O O O O O O Hf Hf O O Hf Hf O O Hf O O Hf Hf O O O O Hf Hf O O Hf O O Hf O O O O O Hf O O Hf O Hf O Hf O O O O Hf O O O Hf O O O O Hf O Dy Dy Dy O O Al Dy Dy O Al O O O O O O Dy O O", "tags": "01110100000101101000111101010101000000001111011110100011100101011101100111221122212122111222121122112212222111121121112212121211122222121122112111111111111111111111", "positions_angstrom": [[0.079, 10.281, 7.791], [7.764, 3.117, 11.696], [7.015, 5.697, 10.669], [1.271, 3.959, 10.014], [1.404, 2.57, 7.588], [6.579, 3.228, 9.183], [5.028, 10.358, 7.156], [2.867, 2.865, 5.477], [10.083, 4.404, 7.811], [9.795, 4.608, 6.2], [2.537, 8.238, 8.56], [7.807, 2.693, 10.102], [1.362, 2.436, 5.966], [8.733, 8.045, 11.83], [5.141, 0.456, 11.324], [9.0, 10.304, 5.632], [7.883, 6.764, 9.816], [5.268, 10.115, 8.735], [1.043, 3.939, 8.387], [8.203, 4.44, 5.848], [8.797, 9.096, 9.252], [5.916, 6.486, 11.502], [1.636, 0.874, 11.458], [0.791, 9.107, 10.27], [4.459, 1.349, 6.852], [9.625, 8.572, 17.243], [0.972, 0.906, 5.576], [4.219, 8.607, 11.012], [0.024, 10.211, 6.154], [1.711, 2.707, 13.516], [4.045, 9.175, 6.623], [5.024, 2.096, 11.21], [6.815, 3.069, 7.632], [0.403, 8.743, 5.633], [2.076, 5.134, 7.993], [9.358, 0.05, 8.844], [3.682, 5.298, 8.214], [0.218, 3.483, 5.439], [10.279, 6.094, 5.75], [7.656, 1.917, 5.513], [2.108, 5.281, 10.535], [7.603, 9.86, 13.483], [7.903, 4.751, 11.66], [3.594, 2.579, 11.755], [0.621, 7.326, 6.373], [3.63, 5.443, 9.845], [6.179, 2.773, 12.116], [5.236, 9.629, 10.301], [6.702, 9.096, 10.647], [2.228, 7.192, 6.162], [8.955, 9.049, 13.096], [4.264, 2.882, 6.324], [7.805, 0.562, 6.378], [8.265, 0.832, 7.923], [0.384, 10.435, 11.141], [5.242, 2.425, 9.65], [6.324, 4.785, 9.516], [6.435, 10.212, 6.373], [4.238, 3.925, 7.581], [2.458, 7.656, 14.865], [4.31, 6.599, 7.461], [1.235, 6.608, 10.242], [3.308, 7.849, 7.171], [2.502, 1.644, 12.591], [1.116, 7.889, 9.25], [9.897, 0.794, 10.151], [7.058, 3.302, 6.061], [8.038, 8.256, 10.388], [2.609, 5.397, 12.062], [5.545, 3.432, 5.444], [0.199, 7.421, 7.957], [10.125, 10.06, 12.511], [9.597, 7.143, 19.603], [4.568, 5.394, 17.633], [4.284, 3.664, 21.803], [0.402, 3.667, 23.277], [5.726, 8.849, 18.999], [3.215, 7.032, 17.998], [5.699, 5.419, 21.32], [3.17, 5.414, 21.515], [2.844, 0.162, 23.326], [4.556, 3.729, 15.637], [6.948, 1.913, 22.903], [3.257, 3.59, 17.47], [8.421, 5.414, 21.515], [6.948, 8.912, 22.904], [3.484, 8.216, 13.667], [1.355, -0.112, 18.465], [1.515, 8.764, 15.571], [8.093, 7.162, 23.327], [5.653, 3.667, 23.275], [5.697, 1.917, 21.318], [3.204, 0.438, 17.984], [1.699, 8.911, 22.905], [4.692, 5.85, 13.795], [10.104, 3.731, 19.616], [1.698, 5.413, 22.906], [4.285, 7.164, 21.804], [6.993, 7.25, 19.423], [9.584, 3.629, 15.315], [1.698, 1.913, 22.903], [0.403, 0.166, 23.277], [4.842, 3.65, 19.644], [9.536, 3.664, 21.803], [9.535, 7.165, 21.804], [0.402, 7.168, 23.279], [0.448, 1.918, 21.32], [4.915, 1.902, 17.574], [9.706, 0.194, 19.727], [8.113, 7.049, 17.673], [5.797, 5.433, 19.259], [3.171, 8.913, 21.515], [6.841, -0.084, 18.808], [0.426, 5.557, 19.158], [8.094, 0.162, 23.326], [7.207, 2.809, 16.056], [8.607, 3.596, 17.291], [3.922, 9.003, 17.85], [2.843, 7.16, 23.328], [3.17, 1.915, 21.514], [6.287, 7.815, 17.134], [8.42, 8.914, 21.515], [4.124, 6.827, 12.183], [2.844, 3.663, 23.329], [2.24, 5.129, 18.501], [9.534, 0.164, 21.802], [9.837, 5.509, 17.412], [6.07, 1.716, 19.267], [1.896, 4.058, 16.089], [4.284, 0.164, 21.802], [5.652, 0.168, 23.276], [0.45, 5.418, 21.321], [8.421, 1.915, 21.513], [5.652, 7.167, 23.279], [0.053, 8.96, 19.082], [0.449, 8.917, 21.319], [2.342, 2.289, 18.816], [1.475, 7.511, 18.803], [6.949, 5.413, 22.905], [5.699, 8.917, 21.32], [4.427, 7.06, 19.642], [3.312, 0.603, 13.472], [8.094, 3.663, 23.328], [0.42, 1.797, 19.19], [4.413, 0.242, 19.691], [5.064, 10.012, 13.52], [8.101, 1.374, 14.503], [5.729, 5.941, 15.779], [1.562, 6.37, 14.392], [8.699, 2.381, 12.711], [10.297, 9.193, 15.657], [2.927, 4.489, 14.217], [0.798, 2.113, 15.529], [9.579, 8.21, 14.346], [5.53, 2.284, 15.934], [7.63, 2.726, 18.808], [10.12, 2.219, 17.457], [7.258, 5.151, 17.912], [3.481, 7.001, 15.976], [7.94, 6.284, 15.702], [9.898, 0.356, 15.307], [9.968, 5.718, 15.155], [5.839, 0.969, 14.838], [2.733, 1.516, 16.389]]}, "notes_on_the_results": {"known_limit": "Where our DFT code holds a lanthanide's 4f shell in the core, it uses pslibrary's PAW files with an added f projector. That projector was set by agreement with VASP, so a repeat in VASP isn't wholly independent. "}, "run_times": ["melt and quench of 2 cells with the learned potential PET-MAD, 64 runs (164 atoms): 2,226 to 5,604 s each on 4 vCPUs (AMD EPYC, Intel Xeon).", "r²SCAN relaxation in our DFT code, 128 runs (164 atoms): 126 to 999 s each on 16 vCPUs (AMD EPYC, Intel Xeon).", "HSE06 single point in our DFT code, 4 runs (164 atoms): 630 to 1,630 s each on 16 vCPUs (AMD EPYC, Intel Xeon)."]}